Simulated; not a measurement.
{"case": "Ge in place of Ga or In at the interface of In₀.₅Ga₀.₅As on InP(001)", "method": "The results below are calculated by density functional theory, and not measured. Each follows the name of its functional. The learned potential PET-MAD relaxed 102 starting structures. From its lowest and displacements of the best, r²SCAN in our DFT code (PAW, 500 eV, Gaussian smearing of 0.1 eV) relaxed 22 to 0.02 eV/Å on a shifted 3×3 k-mesh, and gave the listed sites' values on 7×7. The cell keeps the clean superlattice's size. HSE06, also in our DFT code, ran on the whole cell at r²SCAN's structures. Its value is its difference from r²SCAN on 2×2, added to r²SCAN's. Taking that on 2×2 with another shift instead moves the energies and shifts that are given by up to 0.01 eV. Band edges are the bulk crystal's in the same functional, placed in the cell by the potential at its atoms. For the lower density, only each region's lowest site, and any undistorted rival of a distorted one, were relaxed again by r²SCAN in a wider cell, with spin where they had it and values on 4×4. The meshes leave a change of under about 0.03 eV between the densities unresolved. A site has spin only where a moment is given. Nothing has spin–orbit coupling.", "check_against_measurements": "Eight partition energies, of B, P and As between Si or Ge and SiGe and of Be and Zn at junctions on GaAs and InP, were compared with values worked out from measured concentrations, after scaling to the measured alloy where that differed. r²SCAN had the preferred side right in all eight and missed them by 0.05 eV (root mean square), and HSE06 by 0.07 eV, against 0.12 eV for guessing no preference. Arsenic was tested only against Ge, and the values on Si are means over two ordered alloys, of which that with 25% Ge gave P no preference. No measurement tested the segregation energies to the interface itself, the shifts, the offsets, any interstitial, any other dopant or host, or any other sort of junction.", "numerical_checks": "In 13 cases at such junctions, r²SCAN single points in VASP came within 0.02 eV of our DFT code's for one segregation energy each and any shift, and a finer k-mesh moved those by up to 0.02 eV. A longer search found no lower site for that energy. In eight more, with Li, Na, Cu, Br, Tl, Pb, Sc and Cd, r²SCAN in VASP came within 0.03 eV.", "limits": "This is one ordered interface at 0 K, with one dopant atom in each cell. It has no steps, dislocations, vacancies, clusters or second phases, which can dominate a real sample, and nothing tests whether so much of the dopant would dissolve.", "interface": "Calculated figures here are r²SCAN's, unless another method is named. The cell is a coherent (001) superlattice of 28 Å of InP and 31 Å of In₀.₅Ga₀.₅As, in the zinc-blende structure, at r²SCAN's lattice constant of InP (a = 5.907 Å). The In₀.₅Ga₀.₅As is stretched by 0.3% in the plane. The In₀.₅Ga₀.₅As is an ordered stand-in for the random alloy, in which every As has two In and two Ga neighbours. Its cations have the CuAu order, along an axis in the interface's plane. At both interfaces the InP ends in In, which bonds to As. The atoms and the period were relaxed in r²SCAN from the ideal lattice's sites. No intermixed or stepped interface was tried, and there are no dislocations.", "definitions": "The segregation energy is that of the cell with Ge on the lowest site found at the interface, less that with it on the lowest found in one side's interior, both in place of Ga or In. It is negative where the dopant prefers the interface, which reaches from about 4.0 Å under the boundary to 3.0 Å over it. The boundary is the height at which InP, below, meets In₀.₅Ga₀.₅As. The energies in sites count from that lowest site at the interface. Every cell is neutral and has one dopant, so in an interior too the dopants form a sheet. Its carriers can pass to the other side, 1 to 2 nm away, so that reference isn't a bulk crystal's at a set Fermi level. The shift is the rise that the dopant gives to the bands of In₀.₅Ga₀.₅As against those of InP, from the electrostatic potential at each side's deep atoms, followed along its slope to the boundary. Only one of the cell's two interfaces is doped. An offset is the edge of In₀.₅Ga₀.₅As less that of InP. Sites that replace different atoms are compared at the chemical potentials that the crystals InP, InAs and GaAs set. It wasn't tried in place of P or As or as an interstitial, where it may lie lower.", "dopant_density_in_1e14_per_cm2": 1.43, "segregation_energy_eV": {"from the interior of InP": {"r2SCAN": -0.17, "HSE06": -0.19}, "from the interior of In₀.₅Ga₀.₅As": {"r2SCAN": 0.03, "HSE06": 0.02}}, "band_offset_shift_eV": {"r2SCAN": null, "HSE06": null}, "lowest_site_at_the_interface": {"relaxed_in": "r2SCAN", "place": "the second atomic layer of In₀.₅Ga₀.₅As", "sort": "in place of In", "height_over_the_boundary_A": 2.2, "neighbours": "4 As at 2.55 Å", "replaces_atom": 81}, "partition_energy_eV": {"inside In₀.₅Ga₀.₅As less inside InP": {"r2SCAN": -0.2, "HSE06": -0.21}}, "band_offsets_eV": {"r2SCAN": {"clean": {"valence": 0.36, "conduction": -0.4}}, "HSE06": {"clean": {"valence": 0.4, "conduction": -0.36}}}, "at_a_lower_density_in_r2SCAN": {"dopant_density_in_1e14_per_cm2": 0.72, "segregation_energy_eV": {"from the interior of InP": -0.17, "from the interior of In₀.₅Ga₀.₅As": 0.07}, "band_offset_shift_eV": null, "neighbours_at_the_interface": "4 As at 2.52 Å"}, "sites": [{"relaxed_in": "r2SCAN", "place": "the interior of InP", "sort": "in place of In", "height_over_the_boundary_A": -15.6, "neighbours": "4 P at 2.46 Å", "replaces_atom": 33, "counts_as_the_interface": false, "energy_eV": {"r2SCAN": 0.17, "HSE06": 0.19}}, {"relaxed_in": "r2SCAN", "place": "the seventh atomic layer of InP", "sort": "in place of In", "height_over_the_boundary_A": -9.7, "neighbours": "4 P at 2.46 to 2.47 Å", "replaces_atom": 49, "counts_as_the_interface": false, "energy_eV": {"r2SCAN": 0.17}}, {"relaxed_in": "r2SCAN", "place": "the third atomic layer of InP", "sort": "in place of In", "height_over_the_boundary_A": -3.8, "neighbours": "4 P at 2.45 to 2.46 Å", "replaces_atom": 65, "counts_as_the_interface": true, "energy_eV": {"r2SCAN": 0.14}, "band_offset_shift_eV": {"r2SCAN": null}}, {"relaxed_in": "r2SCAN", "place": "the first atomic layer of InP", "sort": "in place of In", "height_over_the_boundary_A": -0.8, "neighbours": "2 P at 2.46 Å and 2 As at 2.53 Å", "replaces_atom": 73, "counts_as_the_interface": true, "energy_eV": {"r2SCAN": 0.09}, "band_offset_shift_eV": {"r2SCAN": null}}, {"relaxed_in": "r2SCAN", "place": "the second atomic layer of In₀.₅Ga₀.₅As", "sort": "in place of In", "height_over_the_boundary_A": 2.2, "neighbours": "4 As at 2.55 Å", "replaces_atom": 81, "counts_as_the_interface": true, "energy_eV": {"r2SCAN": 0.0, "HSE06": 0.0}, "band_offset_shift_eV": {"r2SCAN": null, "HSE06": null}}, {"relaxed_in": "r2SCAN", "place": "the second atomic layer of In₀.₅Ga₀.₅As", "sort": "in place of Ga", "height_over_the_boundary_A": 2.3, "neighbours": "4 As at 2.53 to 2.55 Å", "replaces_atom": 83, "counts_as_the_interface": true, "energy_eV": {"r2SCAN": 0.04, "HSE06": 0.04}, "band_offset_shift_eV": {"r2SCAN": null, "HSE06": null}}, {"relaxed_in": "r2SCAN", "place": "the interior of In₀.₅Ga₀.₅As", "sort": "in place of Ga", "height_over_the_boundary_A": 14.0, "neighbours": "4 As at 2.55 Å", "replaces_atom": 115, "counts_as_the_interface": false, "energy_eV": {"r2SCAN": 0.01}}, {"relaxed_in": "r2SCAN", "place": "the interior of In₀.₅Ga₀.₅As", "sort": "in place of In", "height_over_the_boundary_A": 14.0, "neighbours": "4 As at 2.54 Å", "replaces_atom": 113, "counts_as_the_interface": false, "energy_eV": {"r2SCAN": -0.03, "HSE06": -0.02}}], "change_in_an_electrons_potential_energy": {"about": "In r²SCAN, with the dopant on that lowest site: the median over the other atoms in slices of 4 Å, against the deep atoms of InP.", "height_over_the_boundary_A": [-26, -22, -19, -14, -10, -6, -2, 2, 6, 10, 14, 18, 22, 26, 29], "eV": [0.06, 0.04, 0.02, 0.0, -0.04, -0.07, -0.12, -0.13, -0.12, -0.04, 0.01, 0.04, 0.06, 0.07, 0.07]}, "why_null": ["For r²SCAN's shift, HSE06's shift, the lower density's shift and a shift in sites: the doped cell has a partly filled band or bent bands, so that the shift depends on where it's read."], "structures": {"about": "Cartesian positions in Å, both relaxed in r²SCAN. The doped one has the lowest site at the interface, and began from PET-MAD's relaxed structure. Atoms count from 1.", "cell": [[8.3534, 0.0, 0.0], [0.0, 8.3534, 0.0], [0.0, 0.0, 59.037]], "boundary_z": 28.12, "clean": ["In 0.000 0.000 0.768", "In 4.177 4.177 0.768", "In 4.176 0.000 0.716", "In 0.000 4.177 0.716", "P 2.101 0.021 2.221", "P 6.277 4.197 2.221", "P 6.252 -0.022 2.221", "P 2.076 4.154 2.221", "In 2.088 2.088 3.721", "In 6.265 6.264 3.720", "In 2.088 6.264 3.679", "In 6.265 2.088 3.679", "P 4.186 2.090 5.176", "P 0.010 6.267 5.176", "P 4.166 6.262 5.176", "P -0.011 2.085 5.176", "In 0.000 -0.001 6.656", "In 4.176 4.176 6.656", "In 4.176 -0.001 6.651", "In 0.000 4.176 6.650", "P 2.089 0.001 8.130", "P 6.266 4.178 8.130", "P 6.264 -0.003 8.130", "P 2.087 4.174 8.130", "In 2.088 2.087 9.609", "In 6.265 6.264 9.609", "In 2.088 6.264 9.604", "In 6.264 2.088 9.604", "P 4.177 2.088 11.083", "P 0.001 6.264 11.083", "P 4.175 6.264 11.083", "P -0.002 2.087 11.083", "In -0.001 -0.001 12.560", "In 4.176 4.176 12.560", "In 4.176 -0.001 12.560", "In 0.000 4.176 12.560", "P 2.088 -0.001 14.037", "P 6.264 4.176 14.037", "P 6.265 -0.001 14.037", "P 2.088 4.176 14.037", "In 2.088 2.088 15.514", "In 6.264 6.264 15.514", "In 2.088 6.264 15.514", "In 6.264 2.088 15.514", "P 4.176 2.087 16.990", "P -0.001 6.263 16.990", "P 4.176 6.265 16.990", "P 0.000 2.089 16.990", "In -0.001 -0.001 18.465", "In 4.176 4.176 18.465", "In 4.176 -0.001 18.469", "In -0.001 4.176 18.469", "P 2.085 -0.002 19.944", "P 6.262 4.175 19.944", "P 6.267 0.001 19.944", "P 2.090 4.178 19.944", "In 2.087 2.088 21.418", "In 6.264 6.265 21.418", "In 2.088 6.265 21.423", "In 6.264 2.088 21.423", "P 4.173 2.078 22.897", "P -0.004 6.255 22.897", "P 4.178 6.275 22.898", "P 0.002 2.098 22.898", "In -0.001 0.000 24.353", "In 4.175 4.177 24.353", "In 4.176 0.000 24.395", "In -0.001 4.177 24.395", "P 2.066 -0.012 25.853", "P 6.242 4.165 25.853", "P 6.285 0.013 25.853", "P 2.109 4.189 25.853", "In 2.088 2.089 27.306", "In 6.264 6.266 27.306", "In 2.088 6.266 27.358", "In 6.265 2.089 27.358", "As 4.150 1.977 28.914", "As -0.026 6.154 28.914", "As 4.202 6.379 28.914", "As 0.026 2.202 28.914", "In -0.002 0.001 30.340", "In 4.175 4.178 30.341", "Ga 4.175 0.001 30.397", "Ga -0.001 4.178 30.397", "As 2.157 -0.106 31.833", "As 6.334 4.071 31.833", "As 6.193 0.108 31.834", "As 2.017 4.284 31.834", "In 2.087 2.089 33.274", "In 6.263 6.266 33.274", "Ga 2.087 6.266 33.320", "Ga 6.264 2.090 33.320", "As 4.248 2.003 34.763", "As 0.071 6.180 34.763", "As 4.103 6.353 34.763", "As -0.073 2.176 34.763", "In -0.001 0.001 36.225", "In 4.175 4.178 36.225", "Ga 4.176 0.001 36.231", "Ga -0.001 4.178 36.231", "As 2.169 -0.085 37.693", "As 6.346 4.092 37.693", "As 6.182 0.087 37.693", "As 2.005 4.264 37.694", "In 2.087 2.089 39.156", "In 6.264 6.266 39.156", "Ga 2.087 6.266 39.161", "Ga 6.264 2.089 39.162", "As 4.258 2.006 40.624", "As 0.081 6.183 40.624", "As 4.094 6.350 40.624", "As -0.083 2.173 40.624", "In -0.001 0.001 42.090", "In 4.176 4.178 42.090", "Ga 4.175 0.001 42.090", "Ga -0.001 4.178 42.090", "As 2.171 -0.082 43.555", "As 6.347 4.094 43.555", "As 6.181 0.084 43.555", "As 2.004 4.261 43.555", "In 2.088 2.089 45.021", "In 6.264 6.266 45.021", "Ga 2.088 6.266 45.021", "Ga 6.265 2.089 45.021", "As 4.260 2.006 46.486", "As 0.083 6.183 46.486", "As 4.093 6.348 46.487", "As -0.084 2.171 46.487", "In -0.001 0.000 47.954", "In 4.176 4.177 47.954", "Ga 4.176 0.000 47.950", "Ga -0.001 4.177 47.950", "As 2.174 -0.081 49.417", "As 6.350 4.095 49.417", "As 6.178 0.083 49.417", "As 2.002 4.259 49.417", "In 2.088 2.089 50.886", "In 6.265 6.266 50.885", "Ga 2.088 6.265 50.879", "Ga 6.265 2.089 50.880", "As 4.263 2.015 52.348", "As 0.086 6.192 52.348", "As 4.090 6.338 52.348", "As -0.087 2.161 52.348", "In 0.000 0.000 53.837", "In 4.177 4.176 53.837", "Ga 4.176 0.000 53.791", "Ga 0.000 4.176 53.791", "As 2.195 -0.071 55.278", "As 6.372 4.106 55.278", "As 6.158 0.070 55.277", "As 1.981 4.247 55.277", "In 2.088 2.088 56.770", "In 6.265 6.265 56.770", "Ga 2.088 6.264 56.714", "Ga 6.265 2.088 56.714", "As 4.289 2.114 58.197", "As 0.112 6.291 58.197", "As 4.064 6.239 58.197", "As -0.112 2.062 58.197"], "doped": ["In 0.013 -0.010 0.771", "In 4.189 4.167 0.771", "In 4.189 -0.010 0.719", "In 0.012 4.167 0.718", "P 2.113 0.011 2.225", "P 6.290 4.188 2.225", "P 6.265 -0.032 2.225", "P 2.088 4.145 2.225", "In 2.101 2.078 3.726", "In 6.278 6.254 3.726", "In 2.101 6.254 3.684", "In 6.278 2.078 3.684", "P 4.199 2.080 5.182", "P 0.023 6.256 5.182", "P 4.179 6.251 5.182", "P 0.002 2.074 5.182", "In 0.012 -0.012 6.662", "In 4.189 4.165 6.662", "In 4.189 -0.012 6.657", "In 0.012 4.165 6.657", "P 2.102 -0.011 8.137", "P 6.279 4.166 8.137", "P 6.276 -0.015 8.137", "P 2.100 4.162 8.137", "In 2.101 2.075 9.617", "In 6.277 6.252 9.617", "In 2.101 6.252 9.612", "In 6.277 2.075 9.612", "P 4.190 2.074 11.092", "P 0.013 6.251 11.092", "P 4.188 6.251 11.092", "P 0.011 2.074 11.092", "In 0.012 -0.015 12.569", "In 4.188 4.162 12.569", "In 4.188 -0.015 12.569", "In 0.012 4.162 12.569", "P 2.100 -0.016 14.047", "P 6.277 4.161 14.046", "P 6.277 -0.016 14.047", "P 2.100 4.161 14.046", "In 2.099 2.072 15.524", "In 6.277 6.249 15.524", "In 2.099 6.249 15.524", "In 6.277 2.072 15.524", "P 4.188 2.070 17.001", "P 0.011 6.246 17.002", "P 4.188 6.249 17.001", "P 0.011 2.072 17.002", "In 0.011 -0.018 18.477", "In 4.187 4.159 18.475", "In 4.187 -0.018 18.480", "In 0.011 4.159 18.482", "P 2.097 -0.019 19.956", "P 6.272 4.157 19.956", "P 6.277 -0.018 19.956", "P 2.102 4.160 19.956", "In 2.101 2.070 21.431", "In 6.272 6.246 21.431", "In 2.100 6.246 21.435", "In 6.273 2.070 21.436", "P 4.185 2.061 22.915", "P 0.007 6.233 22.907", "P 4.188 6.253 22.915", "P 0.013 2.081 22.908", "In 0.008 -0.020 24.358", "In 4.185 4.157 24.381", "In 4.186 -0.019 24.408", "In 0.008 4.157 24.408", "P 2.071 -0.032 25.864", "P 6.262 4.147 25.879", "P 6.300 -0.008 25.864", "P 2.108 4.167 25.879", "In 2.075 2.060 27.325", "In 6.293 6.253 27.327", "In 2.083 6.252 27.374", "In 6.286 2.063 27.374", "As 4.156 1.961 28.908", "As -0.014 6.173 28.979", "As 4.212 6.354 28.908", "As 0.029 2.145 28.979", "Ge 0.007 -0.017 30.325", "In 4.182 4.157 30.337", "Ga 4.183 -0.019 30.371", "Ga 0.006 4.159 30.413", "As 2.110 -0.133 31.767", "As 6.338 4.053 31.830", "As 6.256 0.097 31.767", "As 2.026 4.265 31.830", "In 2.075 2.053 33.242", "In 6.286 6.264 33.243", "Ga 2.077 6.254 33.299", "Ga 6.285 2.063 33.299", "As 4.249 1.967 34.720", "As 0.075 6.165 34.752", "As 4.112 6.352 34.720", "As -0.067 2.156 34.753", "In 0.004 -0.017 36.219", "In 4.180 4.160 36.174", "Ga 4.180 -0.016 36.211", "Ga 0.003 4.160 36.221", "As 2.177 -0.101 37.679", "As 6.341 4.071 37.667", "As 6.183 0.070 37.679", "As 2.019 4.251 37.667", "In 2.095 2.079 39.136", "In 6.266 6.244 39.136", "Ga 2.093 6.248 39.145", "Ga 6.268 2.074 39.145", "As 4.263 1.992 40.610", "As 0.084 6.166 40.606", "As 4.099 6.334 40.610", "As -0.076 2.160 40.606", "In 0.006 -0.013 42.071", "In 4.183 4.163 42.078", "Ga 4.182 -0.013 42.076", "Ga 0.006 4.163 42.076", "As 2.176 -0.095 43.541", "As 6.355 4.082 43.543", "As 6.189 0.072 43.541", "As 2.011 4.248 43.543", "In 2.096 2.076 45.009", "In 6.274 6.254 45.009", "Ga 2.096 6.254 45.009", "Ga 6.273 2.077 45.009", "As 4.268 1.996 46.476", "As 0.091 6.173 46.476", "As 4.102 6.337 46.476", "As -0.075 2.160 46.476", "In 0.010 -0.010 47.946", "In 4.186 4.167 47.945", "Ga 4.186 -0.010 47.941", "Ga 0.009 4.167 47.940", "As 2.184 -0.091 49.410", "As 6.360 4.086 49.410", "As 6.189 0.072 49.410", "As 2.012 4.249 49.410", "In 2.099 2.080 50.880", "In 6.276 6.256 50.880", "Ga 2.099 6.256 50.874", "Ga 6.276 2.079 50.874", "As 4.274 2.008 52.344", "As 0.097 6.184 52.344", "As 4.101 6.328 52.344", "As -0.075 2.152 52.344", "In 0.012 -0.009 53.834", "In 4.188 4.168 53.835", "Ga 4.188 -0.009 53.788", "Ga 0.012 4.168 53.788", "As 2.207 -0.079 55.276", "As 6.384 4.098 55.276", "As 6.170 0.061 55.276", "As 1.993 4.238 55.276", "In 2.101 2.080 56.771", "In 6.277 6.256 56.771", "Ga 2.101 6.256 56.714", "Ga 6.277 2.079 56.714", "As 4.301 2.105 58.198", "As 0.124 6.282 58.198", "As 4.077 6.229 58.198", "As -0.100 2.053 58.198"]}, "run_times": ["r²SCAN relaxation in our DFT code, 23 runs (160 atoms): 236 to 1,548 s each on 16 vCPUs (AMD EPYC, Intel Xeon).", "search of the dopant's sites with the learned potential PET-MAD (160 atoms): 281 s on 16 vCPUs (AMD EPYC).", "r²SCAN single point in our DFT code, 12 runs (2 to 160 atoms): 6 to 104 s each on 16 vCPUs (AMD EPYC).", "r²SCAN single point in our DFT code, 17 runs (160 atoms): 212 to 585 s each on 32 vCPUs (AMD EPYC).", "HSE06 single point in our DFT code, 10 runs (160 atoms): 148 to 211 s each on 32 vCPUs (AMD EPYC).", "HSE06 single point in our DFT code, 2 runs (2 atoms): 9 to 14 s each on 16 vCPUs (AMD EPYC).", "r²SCAN relaxation in our DFT code, 4 runs (320 atoms): 201 to 513 s each on 32 vCPUs (AMD EPYC).", "r²SCAN single point in our DFT code, 4 runs (320 atoms): 320 to 1,684 s each on 60 vCPUs (AMD EPYC, Intel Xeon).", "r²SCAN band edges of a bulk crystal in our DFT code, 4 runs (2 to 8 atoms): 5 to 19 s each on 16 vCPUs (AMD EPYC).", "HSE06 band edges of a bulk crystal in our DFT code, 2 runs (2 to 8 atoms): 9 to 37 s each on 16 vCPUs (AMD EPYC)."]}